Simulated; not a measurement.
{"formula": "CePt3Si", "space_group": "P4mm", "property": "band gap", "method": {"name": "HSE06, without phonons or spin–orbit coupling", "program": "dft", "known_error": "In our tests HSE06 closed several narrow gaps, of up to 0.3 eV, and an optical one of 0.75 eV. A zero can also be false where the real crystal has a lower symmetry."}, "notes": ["The remaining notes are on the crystal's structure and ground state.", "r²SCAN leaves the 4f electron of trivalent Ce at the Fermi level, which can make an insulator a metal. A partly filled 4f shell has several states in r²SCAN, and a calculation can end in one that is up to 0.1 eV per atom above the lowest.", "r²SCAN can give a metal moments that are too large, or that the real one lacks, and can choose the wrong order."], "caution": "Some of these results are doubtful; see the notes after them.", "values": {"band_gap_eV": 0.0}, "measured": ["Measured: band gap 0 eV (tetragonal P4mm, a metal, no gap)."], "structure": {"cell": {"a": 4.091, "c": 5.48}, "sites": [["Ce", "1a", 0, 0, 0], ["Pt", "1b", 0.5, 0.5, 0.1402], ["Pt", "2c", 0.5, 0, 0.4946], ["Si", "1b", 0.5, 0.5, 0.7203]], "relaxed_in": "r²SCAN", "starting_structure": "a calculated one from the Materials Project"}, "ground_state": {"method": "r²SCAN", "program": "dft", "energy_above_hull_meV_per_atom": 0, "band_gap_eV": 0.0, "band_gap_with_spin_orbit_eV": 0.0, "magnetic_order": "antiferromagnetic", "kind_of_order_is_decided_in_this_method": false}, "notes_on_the_results": {"notes": ["HSE06's state is the lower of two that were found with the d or f orbitals filled differently, by 158 meV per atom.", "The remaining notes are on the crystal's structure and ground state.", "The magnetic order is undecided, since the lowest states are too close to rank with confidence."]}, "run_times": {"this_property": ["HSE06 single point with band energies, 2 runs (20 atoms, 50 k-points, bands at 10 k-points, spin-polarised): 8.8 to 38 min each on 32 vCPUs (Intel Xeon).", "PBEsol+U single point, 4 runs (20 atoms, 16 k-points, spin-polarised): 60 s to 2.7 min each on 4 vCPUs (Intel Xeon), summing to 6.3 min.", "PBEsol+U search for the lowest filling of the orbitals (20 atoms, 16 k-points, spin-polarised, light settings): 3.2 min on 4 vCPUs (Intel Xeon).", "Together these used 26 vCPU-hours."]}}